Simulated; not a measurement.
{"formula": "Cs2TaCl6", "space_group": "Fm-3m", "property": "infrared spectrum", "method": {"name": "r²SCAN+rVV10, from the harmonic vibrations at Γ and the Born charges, with those charges from Berry phases, and with the electronic permittivity in HSE06", "program": "dft", "known_error": "In our tests of r²SCAN on 200 measured infrared and Raman lines of 41 crystals, half of the frequencies were within 1.6% and nine in ten within 7%, soft ones worst, but no intensity was compared with a measurement; none of those tests was on a magnet."}, "notes": ["In our tests HSE06's electronic permittivity was 5% below the measured one in MnO, and 7 to 25% below PBEsol+U's in four oxides.", "By symmetry, the optical modes are A1g + Eg + 2T2g, seen in Raman spectra alone; 3T1u, seen in infrared spectra alone; and T1g + T2u, seen in neither.", "Only a few kinds of bond are examined in naming a mode's motion, so it may also stretch others.", "The magnetic order has less symmetry than the atoms, and the modes are averaged over its domains, so any splitting that it causes is left out.", "The lines are at their harmonic, transverse frequencies. Stability away from Γ wasn't calculated. Intensities are areas, averaged over directions and for a mole of the formula as it's written. A relative one has the largest as 100, and is null where symmetry forbids the line. Only the main shares of the kinetic energy are given.", "The values leave out spin–orbit coupling.", "The remaining notes are on the crystal's structure and ground state.", "Without a U, the gap in r²SCAN+rVV10 of a compound with moments on an open d shell can be several times too narrow.", "The magnetic orders were compared without spin–orbit coupling, which is strong on Ta, and can change which is lowest.", "r²SCAN+rVV10 can choose the wrong magnetic order, or give one to a crystal that really has none."], "caution": "The crystal's structure or ground state is in some doubt; see the notes after the results.", "values": {"infrared_active_lines": 3, "strongest_line_cm-1": 291, "its_intensity_km_per_mol": 687, "total_intensity_km_per_mol": 1033, "highest_polar_longitudinal_frequency_cm-1": 317, "lines": [{"frequency_cm-1": 56, "symmetry": "T2g", "relative_intensity": null, "raman_active": true, "kinetic_energy": "Cs 98%"}, {"frequency_cm-1": 68, "symmetry": "T1u", "relative_intensity": 11, "raman_active": false, "kinetic_energy": "Cs 58%, Ta 27%"}, {"frequency_cm-1": 71, "symmetry": "T1g", "relative_intensity": null, "raman_active": false, "kinetic_energy": "Cl 100%", "motion": "turns TaCl₆ groups"}, {"frequency_cm-1": 121, "symmetry": "T2u", "relative_intensity": null, "raman_active": false, "kinetic_energy": "Cl 100%", "motion": "bends TaCl₆ groups"}, {"frequency_cm-1": 156, "symmetry": "T1u", "relative_intensity": 39, "raman_active": false, "kinetic_energy": "Cl 74%, Ta 24%", "motion": "bends TaCl₆ groups"}, {"frequency_cm-1": 171, "symmetry": "T2g", "relative_intensity": null, "raman_active": true, "kinetic_energy": "Cl 98%", "motion": "bends TaCl₆ groups"}, {"frequency_cm-1": 230, "symmetry": "Eg", "relative_intensity": null, "raman_active": true, "kinetic_energy": "Cl 100%", "motion": "stretches Ta–Cl antisymmetrically"}, {"frequency_cm-1": 291, "symmetry": "T1u", "relative_intensity": 100, "raman_active": false, "kinetic_energy": "Cl 79%, Ta 21%", "motion": "stretches Ta–Cl antisymmetrically"}, {"frequency_cm-1": 337, "symmetry": "A1g", "relative_intensity": null, "raman_active": true, "kinetic_energy": "Cl 100%", "motion": "stretches Ta–Cl symmetrically"}]}, "structure": {"cell": {"a": 10.217}, "sites": [["Cs", "8c", 0.25, 0.25, 0.25], ["Ta", "4a", 0, 0, 0], ["Cl", "24e", 0.2365, 0, 0]], "relaxed_in": "r²SCAN+rVV10", "starting_structure": "a measured one from the Crystallography Open Database"}, "ground_state": {"method": "r²SCAN+rVV10", "program": "dft", "energy_above_hull_meV_per_atom": 0, "magnetic_order": "ferromagnetic"}, "notes_on_the_results": {"notes": ["The Born charges, as means over directions and each element's atoms, are 1.33 for Cs, 3.85 for Ta and −1.09 for Cl. A line's dipole needn't follow from the mean Born charges, since their principal values run from −1.82 to −0.72 for Cl. A flat surface's strongest phonon polariton, at which the permittivity is −1, lies at 310 cm⁻¹.", "The remaining notes are on the crystal's structure and ground state.", "A distortion to a lower symmetry strains the crystal by up to 0.8% and shifts atoms by up to 0.03 Å, which is averaged out in the structure that is given."]}, "run_times": {"this_property": ["r²SCAN+rVV10 finite-difference Γ-point phonons with their ground state (9 atoms, 175 k-points, spin-polarised): 6.2 min on 16 vCPUs (AMD EPYC).", "r²SCAN+rVV10 single point with Berry-phase polarisation, 8 runs (9 atoms, 6×6×6 k-mesh, spin-polarised): 8 to 38 s each on 16 vCPUs (AMD EPYC), summing to 2.9 min.", "HSE06 single point (9 atoms, 3×3×3 k-mesh, spin-polarised): 24 s on 16 vCPUs (AMD EPYC).", "HSE06 DFPT permittivity and Born charges with their ground state (9 atoms, 3×3×3 k-mesh, further k-points of its own for the field's response, spin-polarised): 83 s on 32 vCPUs (AMD EPYC).", "Together these used 3.3 vCPU-hours."]}}